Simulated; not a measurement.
{"formula": "CaGdON", "space_group": "P4/mmm", "property": "relaxed structure and formation energy", "method": {"name": "r²SCAN", "program": "dft", "known_error": "On compounds other than oxides and halides in our tests, it missed measured formation enthalpies by 0.06 eV per atom and volumes by 1.6% on average. Its competing phases and elements may have used any of our builds. Put on one zero, their energies agreed within 0.13 meV per atom in nine of ten, but about one magnetic run in fifty ended in another state."}, "notes": ["A learned potential took the relaxation's first steps, and DFT finished it. No distortion of lower symmetry was looked for, except any that an order of spins or orbitals brings, so the crystal may be unstable against one.", "The hull is built from a list of measured and predicted phases of these elements, in the same method. Most of those were relaxed by a learned potential and then loosely by DFT, which in a few left the potential's cell as it was.", "Our list of phases has no other structure of this formula, so none was compared.", "r²SCAN can choose the wrong magnetic order, or give one to a crystal that really has none."], "caution": "Some of these results are doubtful; see the notes after them.", "values": {"formation_energy_eV_per_atom": -2.449, "energy_above_hull_meV_per_atom": 50, "cohesive_energy_eV_per_atom": 5.88, "band_gap_eV": 0.2, "gap_is_direct": true, "least_direct_gap_eV": 0.2, "density_g_per_cm3": 6.41, "volume_Å3_per_atom": 14.71, "magnetic_order": "ferromagnetic", "kind_of_order_is_decided_in_this_method": false, "net_moment_μB_per_formula_unit": 7.0, "dimensions_of_bonding": 3, "is_polar": false, "nearest_neighbours_Å": {"Ca–O": 2.45, "Gd–N": 2.45}, "neighbours": {"Ca": "4 O at 2.45 Å and 2 N at 2.45 Å [CaO₄N₂ octahedron]", "Gd": "4 N at 2.45 Å and 2 O at 2.45 Å [GdN₄O₂ octahedron]", "O": "4 Ca at 2.45 Å and 2 Gd at 2.45 Å", "N": "4 Gd at 2.45 Å and 2 Ca at 2.45 Å"}, "shortest_distances_of_other_pairs_Å": {"Ca–Ca": 3.46, "Gd–Gd": 3.46, "Ca–Gd": 3.47}, "lowest_mixture_of_other_formulas": [{"formula": "CaO", "space_group": "Fm-3m", "share_of_atoms": 0.5, "formation_energy_eV_per_atom": -3.219, "structure_is_from": "the Materials Project"}, {"formula": "GdN", "space_group": "Fm-3m", "share_of_atoms": 0.5, "formation_energy_eV_per_atom": -1.779, "structure_is_from": "the Materials Project"}], "energy_above_that_mixture_meV_per_atom": 50}, "structure": {"cell": {"a": 3.464, "c": 4.906}, "sites": [["Ca", "1a", 0, 0, 0], ["Gd", "1d", 0.5, 0.5, 0.5], ["O", "1c", 0.5, 0.5, 0], ["N", "1b", 0, 0, 0.5]], "relaxed_in": "r²SCAN", "before_relaxation": {"source": "a calculated one from the Open Quantum Materials Database", "space_group": "P4/mmm", "cell": {"a": 3.453, "c": 4.883}, "sites": [["Ca", "1a", 0, 0, 0], ["Gd", "1d", 0.5, 0.5, 0.5], ["O", "1c", 0.5, 0.5, 0], ["N", "1b", 0, 0, 0.5]]}}, "notes_on_the_results": {"notes": ["Through its 4 O and 2 N, Ca shares edges with 4 Ca and 8 Gd, and corners with 6 Ca (Ca–O/N–Ca 180°). Through its 2 O and 4 N, Gd shares edges with 8 Ca and 4 Gd, and corners with 6 Gd (Gd–N/O–Gd 180°).", "The formation energy is relative to fcc Ca, ferromagnetic hcp Gd, O₂ molecules and N₂ molecules.", "The magnetic order is undecided, since the lowest states are too close to rank with confidence.", "The gap depends on the order: in r²SCAN and on the same k-points, another state, with opposed spins and no net moment, has a gap that is 0.24 eV wider.", "The band gap is direct, at Γ. Both edges of the gap belong to the majority spin.", "In r²SCAN, a gap as narrow as this crystal's is often half the real one, or less."]}, "run_times": {"relaxation_and_ground_state": ["The learned potential PET-OMat, first guess at the structure, which DFT may not use (4 atoms): 9 s on 4 vCPUs (AMD EPYC).", "r²SCAN single point, 15 runs (spin-polarised): from 6 s (4 atoms, 150 k-points) to 16 s (16 atoms, 64 k-points, light settings) on 4 vCPUs (Intel Xeon), summing to 2.2 min.", "r²SCAN single point (16 atoms, 192 k-points, spin-polarised): 16 s on 16 vCPUs (Intel Xeon).", "r²SCAN relaxation (4 atoms, 294 k-points, spin-polarised, 5 steps): 11 s on 4 vCPUs (Intel Xeon).", "r²SCAN single point with band energies, 4 runs (4 atoms, 768 k-points, spin-polarised): from 11 s (bands at 4 k-points) to 14 s (bands at 193 k-points) on 4 vCPUs (Intel Xeon), summing to 51 s.", "Together these used 18 vCPU-minutes."]}}